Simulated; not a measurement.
{"formula": "LaRhO3", "space_group": "Pnma", "property": "relaxed structure and ground state", "method": {"name": "RPBE", "program": "dft", "in_general": "The crystal is relaxed with density functional theory in a plane-wave PAW code, using RPBE, a GGA functional, with spin. DFT starts from a learned potential's guess (PET-MAD or PET-OMat) where that lies near the starting structure, and from the starting structure too where the guess goes far. A few collinear magnetic orders are tried wherever a moment survives, and the relaxation keeps the starting symmetry unless such an order lowers it. All this is at 0 K, for perfectly ordered crystals, without zero-point energy, spin–orbit coupling, a Hubbard U or long-range dispersion forces."}, "structure": {"cell": {"a": 5.899, "b": 7.993, "c": 5.566}, "sites": [["La", "4c", 0.0689, 0.25, 0.4807], ["Rh", "4a", 0, 0, 0], ["O", "4c", 0.4688, 0.25, 0.6044], ["O", "8d", 0.1985, 0.5526, 0.6911]], "relaxed_in": "RPBE", "starting_structure": "a measured one from the Crystallography Open Database", "before_relaxation": {"space_group": "Pnma", "cell": {"a": 5.7, "b": 7.897, "c": 5.524}, "sites": [["La", "4c", 0.057, 0.25, 0.486], ["Rh", "4a", 0, 0, 0], ["O", "4c", 0.4796, 0.25, 0.5918], ["O", "8d", 0.2022, 0.5475, 0.697]]}}, "values": {"volume_Å3_per_atom": 13.12, "density_g_per_cm3": 7.33, "formation_energy_eV_per_atom": -1.945, "band_gap_eV": 0.52, "least_direct_gap_eV": 0.52, "magnetic_order": "none"}, "measured": ["Measured at 294 K: a = 5.700 Å, b = 7.897 Å and c = 5.524 Å (Macquart et al., Crystal Growth & Design, 2006; COD 4511446). The relaxed volume is 5.5% larger. In the measured cell, the relaxed fractional coordinates put every atom within 0.10 Å of its measured place."], "notes_on_the_results": {"notes": ["Relaxed LaRhO₃: space group Pnma, 20 atoms in the primitive cell, 13.12 Å³ per atom, 7.33 g/cm³", "Neighbours: La has 8 O at 2.38 to 2.79 Å [1 more O at 3.31 Å]. Rh has 6 O (2 at 2.09, 2 at 2.11 and 2 at 2.12 Å) [RhO₆ octahedron]. O1 has 2 Rh at 2.09 Å (146° apart) and 2 La at 2.38 and 2.46 Å. O2 has 2 Rh at 2.11 and 2.12 Å (146° apart) and 3 La (1 at 2.43, 1 at 2.64 and 1 at 2.79 Å). The shortest La–Rh distance is 3.24 Å, La–La 3.91 Å and Rh–Rh 4.00 Å.", "Formation energy: −1.945 eV per atom, from double hcp La (space group P6_3/mmc), fcc Rh (space group Fm-3m) and O₂ molecules.", "Magnetism: no moments survive from a start with parallel spins.", "Band gap (RPBE): 0.52 eV, direct, at Γ. The conduction bands are as low at a point near k = (0, 0.27, 0), to within 0.01 eV. Here k is in the reciprocal axes of the conventional cell."]}, "run_times": {"this_calculation": ["RPBE single point, 3 runs (20 atoms): from 19 s (36 k-points, spin-polarised) to 31 s (192 k-points) on 4 vCPUs, summing to 76 s.", "RPBE relaxation (20 atoms, 72 k-points, 6 steps): 31 s on 4 vCPUs (Intel Xeon).", "RPBE single point with band energies (20 atoms, 96 k-points, bands at 115 k-points): 13 s on 16 vCPUs (AMD EPYC).", "RPBE single point with band energies (20 atoms, 96 k-points, bands at 11 k-points): 16 s on 4 vCPUs (AMD EPYC).", "Together these used 12 vCPU-minutes."]}}